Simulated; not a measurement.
{"formula": "TiSi2O6", "space_group": "C2/c", "property": "relaxed structure and formation energy", "method": {"name": "r²SCAN", "program": "dft", "known_error": "On oxides and halides in our tests, it missed measured formation enthalpies by 0.07 eV per atom and volumes by 1% on average. Its competing phases and elements may have used one too. Put on one zero, their energies agreed within 0.13 meV per atom in nine of ten, but about one magnetic run in fifty ended in another state."}, "notes": ["A learned potential took the relaxation's first steps, and DFT finished it. No distortion of lower symmetry was looked for, except any that an order of spins or orbitals brings, so the crystal may be unstable against one.", "The hull is built from a list of measured and predicted phases of these elements, in the same method. Most of those were relaxed by a learned potential and then loosely by DFT, which in a few left the potential's cell as it was.", "In our tests the cohesive energies of 22 transition metals missed by 0.4 eV per atom on average, and a compound carries its elements' errors in proportion.", "A label such as O1 counts that element's sites, in the structure's order.", "The formation energy is relative to ω-Ti (lower in r²SCAN than its usual form), diamond Si and O₂ molecules.", "The relaxed crystal is itself among the listed phases, one from the Materials Project.", "In a wide-gap oxide of Ti, V, Nb, Ta, Mo or W, the gap in r²SCAN is typically 0 to 15% below the measured edge of absorption, by our tests."], "values": {"formation_energy_eV_per_atom": -3.099, "energy_above_hull_meV_per_atom": 24, "cohesive_energy_eV_per_atom": 6.55, "band_gap_eV": 3.88, "gap_is_direct": false, "least_direct_gap_eV": 3.91, "density_g_per_cm3": 3.17, "volume_Å3_per_atom": 11.64, "magnetic_order": "none", "dimensions_of_bonding": 3, "is_polar": false, "nearest_neighbours_Å": {"Si–O": 1.61, "Ti–O": 1.82}, "neighbours": {"Ti": "6 O (2 at 1.82, 2 at 1.99 and 2 at 2.13 Å) [TiO₆ octahedron, uneven bonds, angles 75 to 102°]", "Si": "4 O (2 at 1.61, 1 at 1.62 and 1 at 1.65 Å) [SiO₄ tetrahedron, angles 107 to 114°]", "O1": "1 Si at 1.65 Å and 2 Ti at 1.99 and 2.13 Å", "O2": "1 Si at 1.62 Å and 1 Ti at 1.82 Å (Si–O–Ti 148°)", "O3": "2 Si at 1.61 Å (140° apart)"}, "shortest_distances_of_other_pairs_Å": {"Si–Si": 3.03, "Ti–Si": 3.18, "Ti–Ti": 3.26}, "lowest_mixture_of_other_formulas": [{"formula": "SiO2", "space_group": "P3_221", "share_of_atoms": 0.667, "formation_energy_eV_per_atom": -3.021, "structure_is_from": "the Materials Project"}, {"formula": "TiO2", "space_group": "I4_1/amd", "share_of_atoms": 0.333, "formation_energy_eV_per_atom": -3.326, "structure_is_from": "the Materials Project"}], "energy_above_that_mixture_meV_per_atom": 24}, "structure": {"cell": {"a": 9.615, "b": 8.729, "c": 5.312, "beta": 109.93}, "sites": [["Ti", "4e", 0, 0.1083, 0.25], ["Si", "8f", 0.2017, 0.4164, 0.2499], ["O", "8f", 0.1166, 0.0697, 0.6332], ["O", "8f", 0.1397, 0.2422, 0.2226], ["O", "8f", 0.1419, 0.4931, 0.9574]], "relaxed_in": "r²SCAN", "before_relaxation": {"source": "a calculated one from the Materials Project", "space_group": "C2/c", "cell": {"a": 9.756, "b": 8.837, "c": 5.366, "beta": 110.14}, "sites": [["Ti", "4e", 0, 0.1104, 0.25], ["Si", "8f", 0.2026, 0.4173, 0.2504], ["O", "8f", 0.1166, 0.0689, 0.6317], ["O", "8f", 0.1385, 0.2444, 0.2247], ["O", "8f", 0.1427, 0.4903, 0.9548]]}}, "notes_on_the_results": {"notes": ["Through its 6 O, Ti shares edges with 2 Ti, and corners with 6 Si. Through its 4 O, Si shares corners with 3 Ti and 2 Si (Si–O–Si 140°).", "The TiO₂ in the mixture lies 14 meV per atom below its usual form, which is in space group P4_2/mnm (COD 9001681).", "Another structure of this formula, one from the Materials Project in space group Pbca, lies 5 meV per atom above the crystal, which counts as a tie, and has nearly the same volume.", "No moments survive from a start with parallel spins.", "The band gap is indirect, from Γ to a point near k = (0, 0.42, 0). At their nearest, the two edges' k-points lie 0.30 Å⁻¹ apart. The least direct gap lies at Γ. Here k is in the reciprocal axes of the conventional cell."]}, "run_times": {"relaxation_and_ground_state": ["The learned potential PET-MAD, first guess at the structure, which DFT may not use (18 atoms): 12 s on 4 vCPUs (AMD EPYC).", "r²SCAN single point (18 atoms, 48 k-points, spin-polarised): 11 s on 4 vCPUs (AMD EPYC).", "r²SCAN single point (18 atoms, 175 k-points): 7 s on 16 vCPUs (AMD EPYC).", "r²SCAN relaxation (18 atoms, 48 k-points, 5 steps): 8 s on 16 vCPUs (AMD EPYC).", "r²SCAN single point with band energies (18 atoms, 48 k-points, bands at 106 k-points): 8 s on 16 vCPUs (AMD EPYC).", "r²SCAN single point with band energies, 2 runs (18 atoms, 48 k-points): 9 s (bands at 17 k-points) and 12 s (bands at 30 k-points) on 4 vCPUs (AMD EPYC).", "Together these used 9.1 vCPU-minutes."]}}